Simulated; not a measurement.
{"formula": "Zn2CrWO6", "space_group": "P2_1/c", "property": "band gap and magnetic moments under pressure", "method": {"name": "r²SCAN+U (U = 1 eV on Cr and 3 eV on W), from cells of slightly less and more volume with the shape and atoms relaxed, at 0 K", "program": "dft", "known_error": "In our tests of r²SCAN on nine mostly stiff crystals without moments, the gap's dE/d ln V was on average 1.0 eV from the measured one and its dE/dP 7 meV per GPa, though a soft crystal's error per GPa can be many times that, and those tests say nothing of a magnet's slopes."}, "notes": ["The slopes leave out spin–orbit coupling, which can change them.", "The remaining notes are on the crystal's structure and ground state.", "The gap in r²SCAN+U may be too narrow, but a U on Mo or W can also open a gap in a crystal that is really a metal.", "The magnetic orders were compared without spin–orbit coupling, which is strong on W, and can change which is lowest.", "r²SCAN+U can choose the wrong magnetic order, or give one to a crystal that really has none."], "caution": "Some of these results are doubtful; see the notes after them.", "values": {"gap_slope_with_pressure_meV_per_GPa": 6.2, "gap_slope_with_log_volume_eV": -1.36, "least_direct_gap_slope_with_log_volume_eV": -0.19, "log_moment_slope_with_log_volume": 0.19, "hydrostatic_bulk_modulus_GPa": 217}, "structure": {"cell": {"a": 5.16, "b": 5.197, "c": 9.121, "beta": 123.89}, "sites": [["Zn", "4e", 0.2408, 0.0281, 0.7513], ["Cr", "2a", 0, 0, 0], ["W", "2d", 0.5, 0, 0.5], ["O", "4e", 0.1366, 0.0867, 0.2509], ["O", "4e", 0.239, 0.6724, 0.0611], ["O", "4e", 0.3937, 0.1761, 0.0667]], "relaxed_in": "r²SCAN+U (U = 1 eV on Cr and 3 eV on W)", "starting_structure": "a calculated one from the Alexandria database"}, "ground_state": {"method": "r²SCAN+U", "program": "dft", "energy_above_hull_meV_per_atom": 102, "band_gap_eV": 1.16, "band_gap_with_spin_orbit_eV": 1.14, "magnetic_order": "ferromagnetic"}, "notes_on_the_results": {"notes": ["With 2% less and more volume (steps of 0.02 in ln V), and the shape and atoms relaxed, in the same magnetic order, the pressure changes by +4.54 and −4.14 GPa, which is a bulk modulus of 217 GPa. Each 1% of volume changes a by 0.32%, b by 0.29% and c by 0.37%, and the angles too.", "The r²SCAN+U gap changes by +25 meV when squeezed and by −29 meV when stretched, so dE/d ln V is −1.36 eV and dE/dP is 6.2 meV per GPa.", "The least direct gap changes by +1 meV when squeezed and by −7 meV when stretched, so its dE/d ln V is −0.19 eV and its dE/dP is 0.9 meV per GPa. The two sides differ, so that slope is rough.", "The integral of the spin density's size, which is 0.42 μB per atom, changes by −0.37% when squeezed and by +0.40% when stretched, so d ln m/d ln V is 0.19. The net moment doesn't change.", "A slope of under 1 eV in the volume is within the method's error, so even its sign is unsure.", "The remaining notes are on the crystal's structure and ground state.", "Another structure of this formula, one from the Materials Project in space group P1, lies 10 meV per atom below the crystal.", "The lowest calculated mixture of competing phases rests on the fitted energy of W, with which that metal's compounds are usually off by 0.1 eV for each of its atoms, and seldom by over 0.3. Alloys and other metal-rich compounds of W are left out in r²SCAN+U, and one of them might lower the mixture.", "The gap depends on the magnetic order: on the k-points of the final runs in r²SCAN+U, an order with opposed spins at +3.2 meV per Cr or W atom has a gap about 0.3 eV wider than the given order's."]}, "run_times": {"this_property": ["r²SCAN+U relaxation in a fixed cell, 7 runs (20 atoms, 200 k-points, spin-polarised): from 36 s (1 step) to 1.9 min (5 steps) on 16 vCPUs (Intel Xeon), summing to 8.2 min.", "r²SCAN+U single point with band energies, 3 runs (20 atoms, 200 k-points, bands at 56 k-points, spin-polarised): 40 to 53 s each on 16 vCPUs (Intel Xeon), summing to 2.2 min.", "Together these used 2.8 vCPU-hours."]}}